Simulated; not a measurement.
{"material": "amorphous Nb₅₅Hf₄₅ oxide", "nominal_atomic_percent": {"Hf": 13.74, "Nb": 16.79, "O": 69.47}, "how_its_cells_were_made": "The learned potential PET-MAD-S 1.6 cooled 6 melts of about 99 atoms (starting temperature 3900 to 4400 K) at 85 to 97 K/ps, with its pressure corrected to DFT's, to 45% of their starting temperature, and then to 300 K in a few ps. VASP, in r²SCAN+rVV10 without spin, then relaxed each glass's atoms and volume at 0 K. Springs kept the hot anions from pairing. So fast a quench leaves more disorder than a real glass has, and the composition may really crystallise or unmix.", "cell": "Number 1 of 6. One cell's values scatter about the glass's.", "atoms_in_the_cell": {"Hf": 14, "Nb": 16, "O": 68}, "structure": {"method": "A learned potential's quench, last relaxed in r²SCAN+rVV10 by our DFT code.", "cubic_cell_side_angstrom": 11.128, "positions_angstrom": {"Hf": [[7.11, 10.98, 2.84], [8.27, 7.42, 2.05], [4.77, 3.79, 8.37], [7.0, 5.78, 6.77], [9.88, 10.08, 5.56], [3.4, 5.11, 5.62], [1.79, 4.96, 9.15], [4.67, 4.77, 0.55], [6.72, 9.34, 6.2], [3.98, 10.16, 1.09], [2.42, 7.5, 1.69], [3.82, 0.8, 7.09], [4.93, 1.69, 11.09], [2.07, 0.99, 9.65]], "Nb": [[7.6, 2.71, 9.29], [2.5, 8.76, 9.02], [5.2, 7.77, 3.9], [6.92, 10.65, 9.72], [10.47, 10.39, 9.27], [10.68, 6.99, 10.54], [10.11, 0.92, 2.27], [5.96, 7.68, 9.77], [1.11, 3.09, 6.59], [10.61, 3.02, 10.34], [6.77, 1.38, 6.07], [1.93, 8.2, 5.34], [9.74, 6.8, 5.41], [9.33, 3.69, 5.03], [1.89, 0.28, 3.95], [8.15, 3.6, 1.64]], "O": [[8.55, 3.6, 10.86], [1.82, 1.6, 7.55], [8.02, 11.0, 6.11], [6.13, 7.41, 5.81], [7.07, 1.14, 8.28], [6.17, 9.54, 4.2], [10.67, 2.45, 5.78], [3.25, 10.68, 8.55], [3.63, 8.8, 5.09], [5.11, 2.37, 6.76], [8.93, 6.41, 7.05], [8.55, 8.62, 5.68], [6.57, 1.29, 4.28], [0.4, 4.34, 7.74], [9.43, 2.69, 8.83], [3.06, 0.92, 5.21], [1.55, 6.99, 9.41], [4.22, 8.45, 2.35], [5.42, 10.95, 6.44], [6.37, 3.92, 1.66], [3.98, 1.95, 9.12], [8.03, 5.15, 5.08], [3.99, 3.0, 1.0], [2.86, 4.14, 7.55], [10.66, 10.81, 1.21], [7.91, 9.35, 2.08], [6.63, 9.45, 8.25], [2.14, 3.64, 5.12], [6.99, 8.94, 10.71], [9.4, 11.02, 3.81], [5.05, 5.11, 6.76], [6.85, 6.67, 8.58], [5.74, 6.5, 0.02], [4.25, 8.03, 8.93], [1.46, 3.11, 10.05], [10.64, 5.12, 5.13], [2.63, 10.52, 2.54], [5.16, 10.68, 10.44], [11.12, 1.13, 9.85], [1.65, 7.7, 3.55], [6.92, 4.04, 8.09], [8.07, 2.74, 6.15], [10.39, 8.49, 9.38], [10.38, 10.64, 7.46], [10.99, 8.15, 5.8], [10.46, 2.54, 0.99], [3.07, 0.64, 0.2], [4.23, 6.16, 4.16], [9.19, 3.02, 3.35], [2.97, 8.71, 0.09], [9.03, 7.07, 0.16], [5.49, 0.27, 1.73], [10.99, 5.06, 10.24], [3.74, 4.93, 9.8], [9.43, 7.3, 3.6], [5.79, 3.46, 10.18], [0.64, 1.45, 3.28], [2.15, 6.49, 6.12], [8.21, 1.3, 1.86], [8.7, 5.25, 1.98], [0.54, 7.44, 0.87], [6.96, 1.35, 10.66], [8.82, 10.74, 10.03], [6.51, 6.99, 2.88], [1.23, 10.15, 9.8], [3.15, 5.78, 1.34], [0.87, 10.17, 4.92], [1.91, 8.81, 7.32]]}}, "density": {"method": "The volume that VASP's r²SCAN+rVV10 gave after the learned potential's quench.", "known_error": "It was 4% from the measured density (root mean square) in 45 oxide glasses and dense films.", "g_per_cm3": 6.11}, "thermal_conductivity": {"method": "Calculated by the harmonic theory of Allen and Feldman, in r²SCAN+rVV10 without spin, by our plane-wave PAW DFT code. That relaxed the cell's atoms again at its volume, to 0.003 eV/Å, and found its force constants by perturbation theory, at 500 eV and Γ. They were interpolated to 4×4×4 wavevectors, with the long-ranged forces of the Born charges. A mode's diffusivity sums its couplings to the others by the heat flux, and we gave that sum's delta function a Gaussian's standard deviation of 1.1 meV, which is four spacings of the lower half of the modes. The modes have Bose–Einstein statistics, and the structure is frozen at every temperature. Anharmonicity, the long free paths of sound waves, any electrons' heat and a film's interfaces are left out.", "known_error": "It usually reads low, and it failed its check on films. For about 55 bulk oxide glasses at room temperature, it gave a median 0.8 of the measured value, and 0.65 to 1.1 for eight in ten. About a quarter of those were measured as diffusivities, which we multiplied by our own heat capacities. For 19 oxide and nitride films the median was 0.8 too, but that range was 0.5 to 1.6, and it predicted the changes between one laboratory's films no better than assuming none. In–Zn and In–Ga–Zn oxides read 0.45 to 0.75, and no oxide of Hf or Zr could be checked. Other temperatures are nearly unchecked, and the cold values can be much lower still, as Si₃N₄'s was at 100 K.", "at_300_k_w_per_m_k": 0.681, "along_x_y_and_z_at_300_k_w_per_m_k": [0.687, 0.716, 0.639], "by_temperature_w_per_m_k": {"100 K": 0.344, "150 K": 0.468, "200 K": 0.561, "250 K": 0.63, "300 K": 0.681, "400 K": 0.748, "500 K": 0.787, "600 K": 0.812}}, "dielectric_response": {"method": "Perturbation theory in r²SCAN+rVV10 by our DFT code, on a shifted 2×2×2 mesh, with the ions' part from the harmonic modes at Γ. One soft mode can dominate that part in a cell.", "known_error": "These weren't themselves checked against measurements. In 356 oxide cells both constants were a median 2% above those of a method in VASP, whose static constant erred by about 25% against measured oxides. That one was 1.6 to 1.8 times too high for five of nine films with much La or Zr, and only 0.4 to 0.6 of the four highest measured constants, those of Nb₂O₅, SrTa₂O₆, LaLuO₃ and a bismuth borate.", "electronic_dielectric_constant": 4.25, "static_dielectric_constant": 17.5, "mean_born_charges_e": {"Hf": 5.19, "Nb": 5.87, "O": -2.45}}, "run_times": ["r²SCAN+rVV10 relaxation, perturbation theory with a field and Allen–Feldman sums in our DFT code (98 atoms): 736 s on 16 vCPUs (AMD EPYC)."]}